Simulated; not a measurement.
{"formula": "Li3CeY2S6", "space_group": "C2/m", "property": "electric field gradients and quadrupole couplings", "method": {"name": "r²SCAN", "program": "dft", "known_error": "In our tests on 74 crystals, none a known magnet or with a U, 83 quadrupole couplings lay typically 10% from the measured ones, but small ones can be far off, and in four salts with nearly degenerate d orbitals Fe's Mössbauer splittings were mostly 1.6 to 3 times too large."}, "notes": ["The gradients are for atoms at rest. Vzz is the tensor's principal value of largest size. A coupling is the size of eQVzz/h, for the isotope's tabulated quadrupole moment Q (Stone, IAEA, INDC(NDS)-0833, 2021). A site's number counts its element's sites in the structure's order.", "Spin–orbit coupling is left out, which can move the gradients at and beside Ce. In our tests it moved some heavy elements' by next to nothing, and Bi's in Bi₂Se₃ by over half.", "The gradients are those of the magnetic state, whose order, uneven filling of the orbitals or slight distortion can give a site a gradient or an asymmetry that the structure's symmetry forbids. Where it makes a site's atoms differ, the largest is given. An NQR line leaves out the hyperfine field of that order, which would split it.", "The remaining notes are on the crystal's structure and ground state.", "r²SCAN leaves the 4f electron of trivalent Ce at the Fermi level, which can make an insulator a metal. A partly filled 4f shell has several states in r²SCAN, and a calculation can end in one that is up to 0.1 eV per atom above the lowest.", "Beside the open 4f shell of trivalent Ce, Eu or Yb, the gap in r²SCAN usually opens at the 4f levels, and was 4 to 8 times too narrow in our tests on five oxides.", "r²SCAN can choose the wrong magnetic order, or give one to a crystal that really has none."], "caution": "Some of these results are doubtful; see the notes after them.", "values": {"sites": {"Li1": {"Vzz_1e21_V_per_m2": -0.049, "asymmetry": 0.83, "Vzz_axis": "towards a neighbouring S", "isotope": "7Li", "quadrupole_coupling_size_MHz": 0.047, "highest_NQR_line_MHz": 0.026}, "Li2": {"Vzz_1e21_V_per_m2": 0.03, "asymmetry": 0.04, "Vzz_axis": "along c", "isotope": "7Li", "quadrupole_coupling_size_MHz": 0.029, "highest_NQR_line_MHz": 0.014}, "Ce": {"Vzz_1e21_V_per_m2": null}, "Y": {"Vzz_1e21_V_per_m2": 1.04, "asymmetry": 0.04}, "S1": {"Vzz_1e21_V_per_m2": -0.8, "asymmetry": 0.63, "isotope": "33S", "quadrupole_coupling_size_MHz": 1.34, "highest_NQR_line_MHz": 0.711}, "S2": {"Vzz_1e21_V_per_m2": -0.84, "asymmetry": 0.79, "isotope": "33S", "quadrupole_coupling_size_MHz": 1.42, "highest_NQR_line_MHz": 0.778}}}, "structure": {"cell": {"a": 6.883, "b": 11.937, "c": 6.59, "beta": 110.19}, "sites": [["Li", "2a", 0, 0, 0], ["Li", "4g", 0, 0.3266, 0], ["Ce", "2d", 0, 0.5, 0.5], ["Y", "4h", 0, 0.1662, 0.5], ["S", "4i", 0.2397, 0, 0.7524], ["S", "8j", 0.2455, 0.1718, 0.2492]], "relaxed_in": "r²SCAN", "starting_structure": "a calculated one from the Alexandria database"}, "ground_state": {"method": "r²SCAN", "program": "dft", "energy_above_hull_meV_per_atom": 17, "magnetic_order": "ferromagnetic", "kind_of_order_is_decided_in_this_method": false}, "notes_on_the_results": {"notes": ["In 10²¹ V/m², Vzz comes out as +3.94 (asymmetry 0.05) at Ce. That isn't given as a value, since the f shell may be partly filled, and this calculation can't be relied on for which of its orbitals are filled.", "Where the asymmetry is near 1, Vzz's sign and axis say little.", "The remaining notes are on the crystal's structure and ground state.", "The magnetic order is undecided, since the lowest states are too close to rank with confidence."]}, "run_times": {"this_property": ["r²SCAN single point with electric field gradients (12 atoms, 192 k-points, spin-polarised): 29 s on 16 vCPUs (Intel Xeon)."]}}